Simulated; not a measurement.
{"step": "H in the O vacancy → the vacancy + H on a nearby anion, in a cell of charge +1", "site": "a vacancy of O", "place": "4.8 Å into the amorphous HfO₂ from interface 2, the first interface of SiO₂ with HfO₂", "stack": "La-doped HfO₂/SiO₂ on Si(001)", "series": ["the reactions of one O vacancy (at O229, a vacancy of O) in a stack of La-doped HfO₂/SiO₂ on Si(001), by the reagent", "the step H in the O vacancy → the vacancy + H on a nearby anion, in a cell of charge +1, at the O vacancy of amorphous HfO₂ in a stack of La-doped HfO₂/SiO₂ on Si(001), by its depth at interface 2, the first interface of SiO₂ with HfO₂"], "model": "The clean cell has 287 atoms and is 10.9 × 10.9 Å in the plane. It repeats 16 Å of Si, 6 Å of amorphous SiO₂, 11 Å of amorphous HfO₂ and 6 Å of amorphous SiO₂, with no vacuum. The cell is a periodic stack of 16 Å of Si(001), at its own r²SCAN lattice in the plane, and 11 Å of amorphous HfO₂, of about 9.0 g/cm³, with 6 Å of amorphous SiO₂ between them on each side. Two La atoms (1.7×10¹⁴ cm⁻²) lie at each interface of the SiO₂ with the HfO₂, as a dipole layer. The channel's two faces have 24 Si–O and 4 Si–H bonds, and 2 Si–Si between their own atoms. The film has just enough oxygen to close every shell. The learned potentials NEP89 and PET-MAD melted the film and cooled it over about 160 ps, with restraints that kept the faces' chosen bonds, the layers and a small dipole, and kept it from crystallising. It was chosen from several such quenches for a clean gap and a weak field in the channel, in r²SCAN. r²SCAN made and undid 24 defects in it, to let it settle, and relaxed its atoms and its period. A real interface has many local structures, and this is only one model.", "method": "Plane-wave PAW DFT in our DFT code, with waves that fade out about a cutoff of 510 eV and end at 561, the one k-point (¼, ¼, ¼) and 0.01 eV of Gaussian smearing. A model of springs sketched routes for this step, with its possible partners and the sides from which they meet. A learned potential followed those, and proposed 4 routes. The meta-GGA r²SCAN took a single point at each one's top, and relaxed the ends of each, with all atoms free in a fixed lattice. It ran a climbing-image nudged elastic band of five inner images on 1 of them. The screened hybrid HSE06 then relaxed that route's ends and band again. The values in the double range-separated hybrid HISS are single points on HSE06's structures. A charge's periodic images are removed by this study's own solution of Komsa and Pasquarello's model for layered dielectrics. A band edge is the bulk's in the same functional, lined up by the potential in its layer. Every functional's start, top and end were solved with a search for lower electronic states. This is one step at one site of one model, and another mechanism can be lower. The energies have no vibrations, tunnelling or temperature.", "known_errors": "Against 10 measured activation energies of H₂'s reaction with dangling bonds and of the H's loss, with zero-point terms, HSE06 was 0.35 eV off on average (16% of their size). That missed our marks, but beat predicting no change between like cases. The others' mean misses were: HISS 0.36 eV (17%), r²SCAN 0.39 eV (18%). At the Si and Ge of a channel, its barriers counted from H₂ in the gas were on average 0.33 eV too low (21%), and its energies to free an H atom 0.48 eV too high (18%). Some of the measured barriers count from H₂ dissolved in the oxide, which could move that first error by 0.1 eV (6%) either way. Those are all in Si, SiGe, SiC or SiO₂, and no other material's, passivant's or step's energy was checked. In 162 cases drawn at random, a wider search from another seed found a top over 0.1 eV lower in r²SCAN for 11, by up to 1.05 eV (65% of its barrier). In 124 cases, VASP's r²SCAN barrier on the same structures differed by 0.01 eV on average (0.9%).", "notes": ["In r²SCAN another route's end, with the products placed otherwise, lies 0.06 eV under this one's, so the barrier from there is that much higher."], "conventions": "The reaction energy is the end's less the start's. Each is this route's own local minimum, with the reactants or the products side by side, and their lowest form can lie well under it. Atoms keep their numbers in the clean stack, but for added ones and the site's own H, which follow those, and z runs across the layers. Each near atom is given in one periodic image, so a bond may cross the cell's edge. An IAO charge is an atom's charge in our DFT code's intrinsic atomic orbitals. This thin cell's gap is wider than the bulk's, so it can hold a carrier on atoms that it would leave in a thick layer.", "bonds_in_HSE06": {"broken": ["Hf228–H288", "Hf268–H288"], "formed": ["Hf120–O174", "O126–Hf127", "O150–Hf273", "O175–H288"]}, "barrier_eV": {"HSE06": 2.81, "HISS": 3.03, "r²SCAN": 2.71}, "reverse_barrier_eV": {"HSE06": 0.65, "HISS": 0.77, "r²SCAN": 0.51}, "reaction_energy_eV": {"HSE06": 2.15, "HISS": 2.27, "r²SCAN": 2.19}, "agreement_of_the_functionals": {"spread_of_the_barrier": "0.32 eV, or 11% of HSE06's barrier", "all_give_the_reaction_energy_one_sign": true}, "paths": {"HSE06": {"distance_along_it_angstrom": [0.0, 0.82, 1.49, 2.5, 3.28, 4.06, 4.75], "uncorrected_energy_eV": [0.0, 0.01, 0.09, 1.0, 2.8, 2.25, 2.17], "lengths_angstrom": {"Hf120–O174": [3.08, 2.48, 2.4, 2.37, 2.34, 2.3, 2.3], "O126–Hf127": [2.99, 2.77, 2.58, 2.52, 2.51, 2.47, 2.42], "O150–Hf273": [2.85, 2.83, 2.81, 2.67, 2.61, 2.47, 2.4], "O175–H288": [3.15, 3.2, 2.96, 2.22, 1.29, 0.98, 0.97], "Hf228–H288": [1.97, 1.95, 1.96, 2.08, 2.32, 2.63, 2.71], "Hf268–H288": [1.99, 1.97, 1.98, 2.4, 3.0, 3.61, 4.06]}}, "r²SCAN": {"distance_along_it_angstrom": [0.0, 0.86, 1.59, 2.41, 3.32, 4.08, 4.78], "uncorrected_energy_eV": [0.0, 0.0, 0.1, 0.77, 2.72, 2.29, 2.2], "lengths_angstrom": {"Hf120–O174": [3.08, 2.48, 2.37, 2.35, 2.31, 2.28, 2.28], "O126–Hf127": [2.89, 2.62, 2.45, 2.4, 2.39, 2.36, 2.35], "O150–Hf273": [2.89, 2.87, 2.87, 2.79, 2.7, 2.56, 2.42], "O175–H288": [3.12, 3.16, 2.92, 2.34, 1.28, 0.98, 0.97], "Hf228–H288": [1.96, 1.95, 1.96, 2.06, 2.31, 2.62, 2.71], "Hf268–H288": [1.98, 1.97, 1.97, 2.29, 3.01, 3.61, 4.07]}}}, "hydrogen's_vibrations_in_r²SCAN": {"moving_atoms_with_all_others_held": ["H288"], "harmonic_modes_per_cm": {"start": [694, 823, 1736], "top": ["1328i", 929, 1188], "end": [583, 834, 3495]}, "zero_point_energy_to_add_eV": {"barrier": {"H": -0.07, "D": -0.05}, "reverse_barrier": {"H": -0.173, "D": -0.123}, "reaction_energy": {"H": 0.103, "D": 0.073}}}, "rates": {"about": "Estimates as (kT/h) exp(−barrier/kT), with any zero-point term above, and with no entropy or tunnelling. They are for atoms that already lie as at that end, so the supply of a reactant isn't in them. A barrier under 0.15 eV has none, nor has a path with no top between its ends, or an end that is held or that lies over a dip. The isotope ratio is from the harmonic partition functions of the modes above. An error of 0.1 eV is a factor of 18 at 125 °C, and of 6 at 400 °C.", "forward at 125 °C": {"log10_per_second": {"HSE06": -21.8, "HISS": -24.5, "r²SCAN": -20.5}, "spread_in_decades": 4.0, "rate_over_that_with_D_for_every_moving_H": 2.0}, "forward at 400 °C": {"log10_per_second": {"HSE06": -7.4, "HISS": -9.0, "r²SCAN": -6.6}, "spread_in_decades": 2.4, "rate_over_that_with_D_for_every_moving_H": 1.6}, "reverse at 125 °C": {"log10_per_second": {"HSE06": 6.9, "HISS": 5.4, "r²SCAN": 8.7}, "spread_in_decades": 3.3, "rate_over_that_with_D_for_every_moving_H": 4.9}, "reverse at 400 °C": {"log10_per_second": {"HSE06": 9.6, "HISS": 8.7, "r²SCAN": 10.6}, "spread_in_decades": 1.9, "rate_over_that_with_D_for_every_moving_H": 2.7}}, "electrons_in_HSE06": {"gap of Si, eV": 1.13, "start": {"iao_charges": {"H288": -0.35, "Hf228": 1.49, "Hf268": 1.46, "Hf153": 1.55, "O175": -0.79}, "localised orbitals over the valence edge of Si": [{"eV": 2.87, "spin": "both", "filling": 0.0, "largest_shares": {"Hf228": 0.19, "Hf217": 0.12, "H288": 0.09, "O250": 0.06}}]}, "top": {"iao_charges": {"H288": 0.07, "Hf228": 1.29, "Hf268": 1.33, "Hf153": 1.46, "O175": -0.8}, "localised orbitals over the valence edge of Si": [{"eV": -0.15, "spin": "both", "filling": 1.0, "largest_shares": {"H288": 0.31, "Hf268": 0.13, "Hf228": 0.13, "O175": 0.11}}, {"eV": 2.58, "spin": "both", "filling": 0.0, "largest_shares": {"Hf228": 0.23, "Hf268": 0.1, "H288": 0.09, "O199": 0.09}}]}, "end": {"iao_charges": {"H288": 0.37, "Hf228": 1.16, "Hf268": 1.21, "Hf153": 1.43, "O175": -0.76}, "localised orbitals over the valence edge of Si": [{"eV": 0.22, "spin": "both", "filling": 1.0, "largest_shares": {"Hf228": 0.3, "Hf268": 0.28, "O186": 0.07, "Hf153": 0.06}}, {"eV": 2.67, "spin": "both", "filling": 0.0, "largest_shares": {"Hf228": 0.18, "Hf217": 0.09, "Hf153": 0.09, "Hf268": 0.08}}]}}, "ends_in_HSE06": {"start": [{"atom": "H288", "bonds_angstrom": {"Hf228": 1.967, "Hf268": 1.987}, "bond_angles_degrees": [150.6]}, {"atom": "Hf228", "bonds_angstrom": {"H288": 1.967, "O192": 2.001, "O198": 2.023, "O199": 2.083, "O250": 2.143, "O165": 2.179}}, {"atom": "Hf268", "bonds_angstrom": {"O275": 1.952, "O186": 1.963, "O128": 1.972, "H288": 1.987, "O209": 2.094, "O257": 2.698}}, {"atom": "Hf153", "bonds_angstrom": {"O186": 1.889, "O161": 2.006, "O185": 2.037, "O154": 2.055, "O198": 2.164}}, {"atom": "O175", "bonds_angstrom": {"Hf120": 2.051, "Hf152": 2.132, "Hf273": 2.172}, "bond_angles_degrees": [99.1, 100.3, 108.4]}], "end": [{"atom": "H288", "bonds_angstrom": {"O175": 0.967}}, {"atom": "Hf228", "bonds_angstrom": {"O192": 1.962, "O198": 2.011, "O199": 2.08, "O250": 2.124, "O165": 2.467, "Hf268": 3.537}}, {"atom": "Hf268", "bonds_angstrom": {"O186": 1.97, "O275": 1.978, "O128": 2.047, "O209": 2.162, "O257": 2.72, "Hf228": 3.537}}, {"atom": "Hf153", "bonds_angstrom": {"O186": 1.932, "O161": 1.995, "O185": 2.068, "O154": 2.098, "O198": 2.24}}, {"atom": "O175", "bonds_angstrom": {"H288": 0.967, "Hf120": 2.188, "Hf152": 2.203, "Hf273": 2.513}, "bond_angles_degrees": [93.0, 99.9, 103.9, 111.5, 115.4, 129.3]}]}, "near_atoms_in_HSE06_angstrom": {"start": {"H288": [1.61, -0.27, 0.68], "O175": [-1.42, 0.56, 0.4], "Hf228": [0.54, -1.61, 1.65], "O198": [-0.23, -2.43, -0.03], "Hf120": [-0.62, 2.44, 0.35], "O257": [1.3, 2.2, -0.53], "O192": [-0.32, -0.2, 2.78], "Hf153": [0.7, -2.3, -1.97], "Hf268": [3.1, 0.19, -0.55], "O154": [-1.12, -1.53, -2.53], "O227": [0.81, 2.38, 1.92], "Hf273": [-2.12, 0.54, 2.46], "O186": [2.21, -1.23, -1.56], "Hf152": [-3.1, 0.82, -0.88], "O219": [-2.18, 2.58, -0.93], "O221": [-1.87, 2.63, 2.02], "O277": [-3.39, -1.36, -0.66], "O199": [2.21, -1.53, 2.9], "O174": [-0.27, 3.31, -2.58], "O209": [3.53, 1.56, 0.98], "O214": [-3.9, 0.58, 1.2], "O286": [-2.94, -1.37, 2.42], "O165": [-0.58, -2.62, 3.22], "O250": [1.3, -3.61, 1.7], "O161": [1.41, -4.06, -1.33], "O275": [4.77, -0.66, -0.01], "O150": [-0.66, 1.89, 4.5], "Hf127": [-1.79, 4.41, -1.96], "Hf217": [3.36, -3.3, 2.41], "O126": [-4.15, 5.16, -0.29]}, "top, those over 0.1 Å from the start": {"H288": [0.0, 0.0, 0.0], "O175": [-1.15, 0.54, 0.17], "O198": [-0.35, -2.5, -0.01], "Hf120": [-0.54, 2.56, 0.19], "O257": [1.43, 2.15, -0.51], "Hf153": [0.8, -2.12, -1.84], "Hf268": [2.94, 0.23, -0.53], "Hf273": [-2.06, 0.62, 2.51], "O186": [2.56, -1.38, -1.59], "O219": [-2.38, 2.65, -0.72], "O199": [2.25, -1.47, 2.73], "O174": [-0.35, 3.26, -2.03], "O214": [-3.76, 0.62, 1.16], "O275": [4.74, -0.45, 0.19], "O150": [-0.67, 1.77, 4.39], "Hf127": [-2.03, 4.47, -1.75], "O126": [-4.05, 5.1, -0.39]}, "end, those over 0.1 Å from the start": {"H288": [-0.93, -0.26, -0.16], "O175": [-1.36, 0.56, 0.13], "Hf228": [0.77, -1.56, 1.5], "Hf120": [-0.59, 2.6, 0.17], "O192": [-0.24, -0.22, 2.5], "Hf153": [0.89, -2.11, -1.93], "Hf268": [3.09, 0.09, -0.59], "O154": [-1.03, -1.48, -2.48], "O227": [0.76, 2.45, 1.84], "Hf273": [-2.03, 0.62, 2.55], "O186": [2.63, -1.26, -1.95], "Hf152": [-3.25, 0.89, -0.95], "O219": [-2.44, 2.66, -0.71], "O174": [-0.4, 3.31, -2.02], "O214": [-3.81, 0.65, 1.2], "O165": [-0.54, -2.59, 3.31], "O161": [1.42, -3.93, -1.31], "O275": [4.82, -0.6, 0.08], "O150": [-0.69, 1.61, 4.27], "Hf127": [-2.08, 4.52, -1.73], "O126": [-4.04, 5.12, -0.43]}}, "other_routes_in_r²SCAN": ["Its end relaxed to the start's bonds, or most of the way."], "run_times": ["r²SCAN relaxation in our DFT code (287 atoms): 182 s on 16 vCPUs (AMD EPYC).", "r²SCAN single point with a search for lower states in our DFT code, 4 runs (287 atoms): 214 to 1,600 s each on 32 vCPUs (AMD EPYC, AMD EPYC 9755, Intel Xeon).", "sketches of the reaction's routes from a model of springs: 6 s on 2 vCPUs (AMD EPYC).", "searches for saddles and their ends with a learned potential, and not DFT (287 atoms): 34 s on one shared H100.", "r²SCAN single point in our DFT code, 4 runs (287 atoms): 76 to 186 s each on 16 vCPUs (AMD EPYC, Intel Xeon, Intel Xeon 6975P-C).", "r²SCAN relaxation of a reaction's end in our DFT code, 8 runs (287 atoms): 321 to 942 s each on 16 vCPUs (AMD EPYC, Intel Xeon).", "r²SCAN elastic band in our DFT code (287 atoms): 67 s on one H100.", "HSE06 relaxation in our DFT code (287 atoms): 473 s on 32 vCPUs (AMD EPYC).", "HSE06 single point with a search for lower states in our DFT code (287 atoms): 79 s on one H200.", "HSE06 relaxation of a reaction's end in our DFT code, 2 runs (287 atoms): 29 to 37 s each on one H100.", "HSE06 elastic band in our DFT code (287 atoms): 200 s on one H100.", "HSE06 single point with a search for lower states in our DFT code, 3 runs (287 atoms): 75 to 82 s each on one H100.", "HISS single point with a search for lower states in our DFT code, 3 runs (287 atoms): 100 to 133 s each on one H100.", "HISS single point with a search for lower states in our DFT code (287 atoms): 97 s on one H200.", "r²SCAN displacements of hydrogen in our DFT code, 3 runs (287 atoms): 358 to 878 s each on 16 vCPUs (AMD EPYC, Intel Xeon)."]}